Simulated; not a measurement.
{"formula": "TiMnPtGa", "space_group": "F-43m", "property": "orbital make-up of the electronic states", "method": {"name": "r²SCAN, with Löwdin's projections of the states", "program": "our DFT code", "known_error": "In our tests on 61 crystals, our DFT code and VASP agreed within 0.05 eV on a centre and 1 point on a share nine times in ten, but another choice of orbitals often changes a share by 10 to 60% of itself, and typically moves a centre by 0.1 eV, or by 0.3 for an early metal's d and 0.7 for a metal's p."}, "notes": ["Our DFT code projects the states on free atoms' orbitals, made orthogonal by Löwdin's method, and our own script averages over energy, so counts and shares are approximate.", "A shell's centre is the mean energy of the middle 80% of its filled states, over all its element's atoms, and its marks are the means around their 10% and 90% points. Its count includes its share of the bonds, so a formally empty shell has one too.", "Energies are from the Fermi level, and states are counted down to −12 eV, or −17 for Ti 3d, Ga 4s and Ga 4p. A shell may have gaps between its marks, so its centre is a mean and needn't be a level. Weight in a distant band can pull a mark far out, and the centre too.", "Densities of states are of both spins, and are converged to about 5%, except beside narrow peaks and in dips. Those at the Fermi level are averaged over about 0.1 eV, so beside a steep edge they take in its tail.", "The rest of the states lies in shells that aren't named, such as most elements' outer s, or in no orbital, as between the atoms. Most metals' empty p shells aren't projected on, so their neighbours' counts and shares take in part of that weight.", "These states are calculated without spin–orbit coupling, which would split Pt 5d.", "The remaining notes are on the crystal's structure and ground state.", "r²SCAN can give a metal moments that are too large, or that the real one lacks, and can choose the wrong order."], "caution": "The crystal's structure or ground state is in some doubt; see the notes after the results.", "structure": {"cell": {"a": 6.173}, "sites": [["Ti", "4a", 0, 0, 0], ["Mn", "4c", 0.25, 0.25, 0.25], ["Pt", "4d", 0.75, 0.75, 0.75], ["Ga", "4b", 0.5, 0.5, 0.5]], "relaxed_in": "r²SCAN", "starting_structure": "a calculated one from the Open Quantum Materials Database"}, "values": {"filled_shells": {"Ti 3d": {"electrons_per_atom": 2.9, "centre_eV": -2.47, "lower_mark_eV": -5.8, "upper_mark_eV": -0.4}, "Mn 3d": {"electrons_per_atom": 5.7, "centre_eV": -2.66, "lower_mark_eV": -4.7, "upper_mark_eV": -0.7}, "Pt 5d": {"electrons_per_atom": 8.9, "centre_eV": -4.67, "lower_mark_eV": -5.9, "upper_mark_eV": -2.8}, "Ga 4s": {"electrons_per_atom": 1.2, "centre_eV": -7.89, "lower_mark_eV": -9.7, "upper_mark_eV": -2.9}, "Ga 4p": {"electrons_per_atom": 2.8, "centre_eV": -3.98, "lower_mark_eV": -6.7, "upper_mark_eV": -1.1}}, "states_at_the_fermi_level_per_eV_per_atom": 0.69, "mean_states_per_eV_per_atom_in_ranges_from_the_fermi_level": {"−1.5 to 0 eV": 0.56, "−0.3 to 0 eV": 0.67, "0 to 0.3 eV": 1.06, "0 to 1.5 eV": 0.94}, "shares_at_the_fermi_level_percent": {"Ti 3d": 38, "Mn 3d": 33, "Pt 5d": 12, "Ga 4p": 6, "Ga 4s": 1, "the rest": 9}, "states_at_the_fermi_level_per_eV_per_atom_of_its_element": {"Ti 3d": 1.04, "Mn 3d": 0.92, "Pt 5d": 0.34, "Ga 4s": 0.034, "Ga 4p": 0.18}}, "ground_state": {"method": "r²SCAN", "program": "our DFT code", "energy_above_hull_meV_per_atom": 120, "magnetic_order": "antiferromagnetic"}, "notes_on_the_results": {"notes": ["Within 1.5 eV of the Fermi level the density of states, per eV and atom and averaged over about 0.1 eV, is highest (1.45) at +1.30 eV. Within 1.5 eV of the Fermi level it is lowest (0.26) at −0.45 eV.", "The remaining notes are on the crystal's structure and ground state.", "In its magnetic order, a distortion strains the crystal by up to 2.7%, which is averaged out in the structure that is given."]}, "run_times": {"this_property": ["Our DFT code, r²SCAN single point with density of states (8 atoms, 384 k-points, 2,475-point k-mesh for the density of states, spin-polarised): 62 s on 16 vCPUs (AMD EPYC)."]}}